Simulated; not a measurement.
{"material": "amorphous Al₈₇Ti₁₃ oxide", "nominal_atomic_percent": {"Al": 33.92, "O": 61.01, "Ti": 5.07}, "how_its_cells_were_made": "The learned potential PET-MAD-S 1.6 cooled 6 melts of about 100 atoms (starting temperature 3000 to 3400 K) at 66 to 74 K/ps, with its pressure corrected to DFT's, to 45% of their starting temperature, and then to 300 K in a few ps. VASP, in r²SCAN+rVV10 without spin, then relaxed each glass's atoms and volume at 0 K. Springs kept the hot anions from pairing. So fast a quench leaves more disorder than a real glass has, and the composition may really crystallise or unmix.", "cell": "Number 5 of 6. One cell's values scatter about the glass's.", "atoms_in_the_cell": {"Al": 34, "O": 61, "Ti": 5}, "structure": {"method": "A learned potential's quench, last relaxed in r²SCAN+rVV10 by our DFT code.", "cubic_cell_side_angstrom": 10.326, "positions_angstrom": {"Al": [[2.78, 6.48, 5.91], [7.42, 10.04, 0.54], [4.14, 8.55, 4.05], [7.29, 8.11, 6.86], [9.81, 5.22, 5.23], [3.51, 9.0, 7.21], [7.0, 4.87, 3.19], [3.22, 4.82, 7.79], [7.05, 2.81, 0.8], [1.65, 0.53, 5.99], [0.16, 6.83, 2.07], [0.24, 1.91, 8.33], [5.64, 7.84, 9.5], [7.8, 7.22, 3.99], [4.42, 1.69, 0.99], [5.53, 7.58, 1.81], [1.37, 6.98, 9.9], [2.51, 9.25, 1.81], [5.69, 0.31, 8.46], [7.01, 9.96, 3.58], [5.85, 5.41, 5.97], [9.47, 2.52, 5.6], [5.66, 3.27, 8.31], [2.72, 6.53, 2.68], [4.07, 1.0, 4.07], [4.53, 3.88, 3.18], [0.34, 8.04, 6.89], [0.18, 9.58, 9.98], [2.2, 3.33, 5.69], [6.67, 1.03, 6.06], [3.16, 1.71, 8.29], [1.4, 3.95, 3.29], [8.94, 7.35, 9.41], [8.47, 10.3, 7.78]], "O": [[8.16, 8.99, 4.56], [4.38, 2.14, 2.8], [8.68, 2.61, 1.27], [6.51, 4.33, 7.17], [5.96, 0.83, 4.49], [3.79, 7.95, 2.11], [0.32, 0.68, 0.78], [10.28, 6.87, 5.59], [6.28, 3.84, 2.0], [3.23, 9.94, 3.41], [0.18, 0.15, 3.43], [2.73, 1.59, 5.09], [2.96, 3.93, 4.14], [3.26, 6.99, 4.34], [6.97, 3.37, 9.46], [9.54, 3.14, 8.84], [7.06, 7.57, 8.55], [3.22, 3.08, 7.19], [2.45, 5.77, 9.07], [0.65, 1.94, 6.56], [1.68, 8.74, 0.21], [4.3, 5.88, 6.69], [9.02, 4.08, 6.36], [9.22, 7.59, 2.96], [0.87, 2.69, 2.25], [1.72, 2.09, 9.22], [1.29, 8.14, 2.73], [8.86, 8.94, 10.31], [8.81, 5.81, 8.55], [2.98, 0.57, 1.09], [8.81, 2.14, 4.01], [5.79, 8.74, 3.31], [6.86, 6.89, 5.64], [8.36, 1.35, 6.54], [6.7, 6.54, 2.67], [4.43, 4.31, 9.03], [10.08, 0.26, 8.52], [2.21, 6.24, 0.97], [2.26, 7.78, 6.99], [4.51, 1.43, 9.37], [10.06, 6.6, 0.41], [6.18, 8.75, 0.61], [3.27, 3.17, 0.75], [6.15, 1.28, 0.94], [8.92, 8.67, 7.16], [0.71, 9.42, 5.72], [1.05, 5.62, 3.05], [4.69, 9.05, 8.56], [8.45, 5.38, 4.06], [5.0, 6.57, 0.2], [5.65, 1.75, 7.28], [0.49, 3.69, 4.78], [5.72, 4.54, 4.42], [1.95, 5.01, 6.44], [3.97, 5.26, 2.22], [7.32, 0.33, 9.17], [8.02, 0.09, 2.2], [0.3, 7.84, 8.69], [4.28, 9.15, 5.69], [6.68, 9.8, 6.95], [2.66, 0.23, 7.44]], "Ti": [[8.3, 4.22, 8.15], [3.65, 5.16, 0.28], [1.71, 1.9, 0.8], [9.42, 1.51, 2.43], [10.2, 8.9, 4.03]]}}, "density": {"method": "The volume that VASP's r²SCAN+rVV10 gave after the learned potential's quench.", "known_error": "It was 4% from the measured density (root mean square) in 45 oxide glasses and dense films.", "g_per_cm3": 3.22}, "thermal_conductivity": {"method": "Calculated by the harmonic theory of Allen and Feldman, in r²SCAN+rVV10 without spin, by our plane-wave PAW DFT code. That relaxed the cell's atoms again at its volume, to 0.003 eV/Å, and found its force constants by perturbation theory, at 500 eV and Γ. They were interpolated to 4×4×4 wavevectors, with the long-ranged forces of the Born charges. A mode's diffusivity sums its couplings to the others by the heat flux, and we gave that sum's delta function a Gaussian's standard deviation of 1.5 meV, which is four spacings of the lower half of the modes. The modes have Bose–Einstein statistics, and the structure is frozen at every temperature. Anharmonicity, the long free paths of sound waves, any electrons' heat and a film's interfaces are left out.", "known_error": "It usually reads low, and it failed its check on films. For about 55 bulk oxide glasses at room temperature, it gave a median 0.8 of the measured value, and 0.65 to 1.1 for eight in ten. About a quarter of those were measured as diffusivities, which we multiplied by our own heat capacities. For 19 oxide and nitride films the median was 0.8 too, but that range was 0.5 to 1.6, and it predicted the changes between one laboratory's films no better than assuming none. In–Zn and In–Ga–Zn oxides read 0.45 to 0.75, and no oxide of Hf or Zr could be checked. Other temperatures are nearly unchecked, and the cold values can be much lower still, as Si₃N₄'s was at 100 K.", "at_300_k_w_per_m_k": 1.45, "along_x_y_and_z_at_300_k_w_per_m_k": [1.36, 1.42, 1.57], "by_temperature_w_per_m_k": {"100 K": 0.551, "150 K": 0.877, "200 K": 1.13, "250 K": 1.31, "300 K": 1.45, "400 K": 1.63, "500 K": 1.73, "600 K": 1.79}}, "dielectric_response": {"method": "Perturbation theory in r²SCAN+rVV10 by our DFT code, on a shifted 2×2×2 mesh, with the ions' part from the harmonic modes at Γ. One soft mode can dominate that part in a cell.", "known_error": "These weren't themselves checked against measurements. In 356 oxide cells both constants were a median 2% above those of a method in VASP, whose static constant erred by about 25% against measured oxides. That one was 1.6 to 1.8 times too high for five of nine films with much La or Zr, and only 0.4 to 0.6 of the four highest measured constants, those of Nb₂O₅, SrTa₂O₆, LaLuO₃ and a bismuth borate.", "electronic_dielectric_constant": 3.1, "static_dielectric_constant": 10.5, "mean_born_charges_e": {"Al": 2.84, "O": -1.93, "Ti": 4.19}}, "run_times": ["r²SCAN+rVV10 relaxation, perturbation theory with a field and Allen–Feldman sums in our DFT code (100 atoms): 395 s on 16 vCPUs (AMD EPYC)."]}